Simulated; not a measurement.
{"material": "amorphous Ga₀.₉La₀.₁O₁.₅ on 4H-SiC", "family": "amorphous insulators on GaN and silicon carbide", "design": {"channel": "4H-SiC", "host": "Ga", "guest": "La", "share": 0.1, "nitrogen": 0}, "what": "one cell of amorphous Ga₀.₉La₀.₁O₁.₅", "formula": "Ga43La5O72", "method": "Quenched from the melt with the learned potential PET-MAD, which also gave the vibrations, and relaxed with its cell in r²SCAN (our DFT code). The gap with vibrations is from one snapshot, so its difference from the gap at rest is noisy. A gap is at Γ. It passes over one filled level for every 20 anions, and up to as many empty ones that are spread over fewer than ten atoms. The optical permittivity is from r²SCAN in VASP.", "check_against_measurements": {"summary": "Barriers for holes were compared with 18 photoemission values from three groups, mostly of simple oxides on GaN. A change of insulator within one group's values was 0.63 eV off, against 1.03 eV for predicting no change, but among the metal oxides alone it was hardly better than predicting no change. Barriers for electrons failed the same check (1.6 eV off, no better than no change), and oxynitrides, the interface's own dipole and the other properties are unchecked.", "properties": {"barrier for holes": {"bar": "missed, with an error in a change of 0.63 eV, where 0.5 was allowed and predicting no change gives 1.03", "least_change_taken_as_resolved": "0.65 eV"}}, "failed": {"barrier for electrons": "an error in a change of 1.63 eV, against a bar of 0.50 and 1.60 for predicting no change"}}, "known_limit": "Against 12 measured cases on GaN and SiC, ten of this method's conduction edges were within about 0.8 eV, as often high as low. MgO's was about 3 eV too low, and that of an oxide of Al and Ti 1.5 eV too high. So a change in the barrier for electrons between insulators was no better than predicting none.", "caveats": ["By our own rule, a cell is partly crystallised if its cations' strongest Bragg peak is over half a perfect crystal's. Glassy ones have 0.15 to 0.4 of it, and some lie between.", "The hybrid's gaps of these glasses can miss those of real films by about 2 eV either way. Silica's is 9.9 eV against a measured 8.9 (Afanas'ev and Stesmans, 2000), and MgO's barriers on GaN are 2.3 eV for holes and 0.1 for electrons, against a measured 1.2 and 2.8 (Supardan and colleagues, 2019)."], "quench_ps": 14.7, "partly_crystallised": false, "density_g_cm3": 5.132, "optical_permittivity_zz": 3.428, "gap_ev": {"r2scan": 2.918, "hse06": 4.055, "dielectric_dependent_pbe0": 5.21, "dielectric_dependent_pbe0_with_vibrations": 4.909}, "cations": {"Ga": {"anions_around": 4.395, "median_bond_angstrom": 1.884}, "La": {"anions_around": 7.4, "median_bond_angstrom": 2.529}}, "largest_force_left_ev_angstrom": 0.03, "structure_from_learned_potential": {"lattice_angstrom": [[11.619, 0.0, 0.0], [0.0, 11.619, 0.0], [0.0, 0.0, 11.619]], "sites_fractional": [["O", 0.5548, 0.8079, 0.9283], ["Ga", 0.1029, 0.6723, 0.0294], ["Ga", 0.8535, 0.0303, 0.9913], ["Ga", 0.7256, 0.5182, 0.4234], ["Ga", 0.5494, 0.6966, 0.5502], ["O", 0.7034, 0.7729, 0.5768], ["O", 0.8416, 0.2736, 0.7335], ["O", 0.2603, 0.9566, 0.6165], ["O", 0.1107, 0.1022, 0.2463], ["Ga", 0.2462, 0.7807, 0.8593], ["O", 0.0149, 0.4999, 0.3803], ["Ga", 0.8525, 0.2882, 0.0838], ["O", 0.9833, 0.4882, 0.7169], ["O", 0.954, 0.2392, 0.3426], ["Ga", 0.0102, 0.5101, 0.5515], ["Ga", 0.6071, 0.396, 0.227], ["O", 0.6113, 0.2398, 0.6343], ["Ga", 0.5044, 0.2254, 0.992], ["O", 0.7102, 0.6207, 0.9248], ["Ga", 0.4923, 0.6974, 0.8378], ["O", 0.4965, 0.7281, 0.2524], ["O", 0.5726, 0.6368, 0.7048], ["O", 0.4478, 0.3955, 0.6846], ["O", 0.4504, 0.436, 0.2886], ["O", 0.2617, 0.9385, 0.8704], ["O", 0.7746, 0.3355, 0.2072], ["Ga", 0.5115, 0.1501, 0.2498], ["O", 0.4072, 0.622, 0.4984], ["Ga", 0.2511, 0.6242, 0.4766], ["O", 0.9005, 0.9786, 0.1332], ["O", 0.2801, 0.5916, 0.3184], ["O", 0.3007, 0.4435, 0.0721], ["Ga", 0.3959, 0.9008, 0.6754], ["O", 0.3482, 0.1994, 0.217], ["O", 0.8174, 0.7858, 0.8253], ["O", 0.534, 0.9639, 0.741], ["O", 0.5535, 0.2653, 0.136], ["O", 0.8891, 0.5443, 0.1294], ["Ga", 0.1934, 0.2077, 0.1578], ["Ga", 0.6645, 0.7041, 0.2567], ["O", 0.6409, 0.5456, 0.1734], ["O", 0.8088, 0.1798, 0.98], ["Ga", 0.5701, 0.9707, 0.8967], ["Ga", 0.4472, 0.5925, 0.3402], ["Ga", 0.6339, 0.9161, 0.6122], ["La", 0.8764, 0.8158, 0.4516], ["Ga", 0.0728, 0.7476, 0.6351], ["Ga", 0.8782, 0.9129, 0.7601], ["Ga", 0.7805, 0.2558, 0.3479], ["O", 0.4685, 0.5484, 0.8894], ["O", 0.2043, 0.1158, 0.0285], ["O", 0.0322, 0.558, 0.9399], ["O", 0.0244, 0.8029, 0.0491], ["Ga", 0.8382, 0.0931, 0.5594], ["O", 0.7165, 0.9513, 0.9539], ["O", 0.7837, 0.4803, 0.5637], ["Ga", 0.7491, 0.2924, 0.8649], ["Ga", 0.7159, 0.7804, 0.9545], ["O", 0.9487, 0.0063, 0.8657], ["O", 0.9856, 0.1185, 0.6095], ["O", 0.2364, 0.3226, 0.438], ["O", 0.6663, 0.3802, 0.3786], ["Ga", 0.4199, 0.8704, 0.245], ["Ga", 0.0106, 0.4614, 0.0638], ["O", 0.4728, 0.2129, 0.3968], ["Ga", 0.6697, 0.9936, 0.3454], ["Ga", 0.7366, 0.3354, 0.6204], ["O", 0.0985, 0.5703, 0.1584], ["O", 0.1262, 0.706, 0.777], ["O", 0.7931, 0.2346, 0.5072], ["O", 0.6006, 0.619, 0.4124], ["La", 0.1201, 0.0495, 0.7584], ["O", 0.4063, 0.3025, 0.8951], ["Ga", 0.7469, 0.5386, 0.0533], ["O", 0.3703, 0.7642, 0.7611], ["Ga", 0.5204, 0.1561, 0.535], ["Ga", 0.0775, 0.3437, 0.3784], ["O", 0.1708, 0.5369, 0.5773], ["La", 0.1383, 0.9144, 0.1981], ["La", 0.2571, 0.3482, 0.6383], ["O", 0.8058, 0.6274, 0.3406], ["O", 0.7748, 0.9878, 0.6616], ["Ga", 0.2137, 0.9086, 0.4724], ["O", 0.5231, 0.9901, 0.2592], ["Ga", 0.9986, 0.0876, 0.3619], ["Ga", 0.5433, 0.4882, 0.7595], ["O", 0.9733, 0.7608, 0.2709], ["Ga", 0.3182, 0.0122, 0.0031], ["O", 0.0725, 0.9524, 0.4107], ["Ga", 0.4943, 0.2512, 0.7487], ["O", 0.9521, 0.6618, 0.573], ["O", 0.3268, 0.9057, 0.1188], ["O", 0.7854, 0.3988, 0.9805], ["O", 0.1229, 0.245, 0.7489], ["Ga", 0.8935, 0.8211, 0.1428], ["O", 0.6148, 0.0296, 0.4975], ["O", 0.4885, 0.8441, 0.5591], ["Ga", 0.1053, 0.5428, 0.7989], ["O", 0.2409, 0.4712, 0.8091], ["O", 0.7163, 0.8449, 0.3263], ["O", 0.0079, 0.3093, 0.07], ["O", 0.7534, 0.7522, 0.113], ["Ga", 0.2354, 0.4948, 0.2001], ["O", 0.6854, 0.4221, 0.7651], ["O", 0.2933, 0.8811, 0.3411], ["Ga", 0.3425, 0.4509, 0.9265], ["O", 0.4024, 0.1632, 0.6483], ["O", 0.6068, 0.2144, 0.8668], ["Ga", 0.9515, 0.5973, 0.2694], ["O", 0.8528, 0.0221, 0.4133], ["O", 0.2497, 0.6947, 0.9866], ["O", 0.469, 0.0648, 0.9792], ["Ga", 0.9878, 0.2691, 0.67], ["O", 0.9985, 0.8844, 0.6573], ["La", 0.8037, 0.6035, 0.7363], ["Ga", 0.3551, 0.308, 0.3367], ["O", 0.172, 0.7581, 0.5113], ["O", 0.6798, 0.1404, 0.2904], ["O", 0.0332, 0.3504, 0.5412], ["O", 0.1658, 0.351, 0.2356]]}, "structure_after_r2scan": {"lattice_angstrom": [[11.478, 0.045, -0.018], [0.045, 11.739, -0.089], [-0.018, -0.089, 11.634]], "sites_fractional": [["O", 0.5529, 0.8105, 0.927], ["Ga", 0.1151, 0.6717, 0.0341], ["Ga", 0.8536, 0.0325, 0.9896], ["Ga", 0.731, 0.5196, 0.4208], ["Ga", 0.5502, 0.6964, 0.5512], ["O", 0.7059, 0.7723, 0.5827], ["O", 0.8419, 0.2673, 0.7262], ["O", 0.2588, 0.9507, 0.6168], ["O", 0.1258, 0.1112, 0.2903], ["Ga", 0.2455, 0.7824, 0.8617], ["O", 0.0102, 0.5004, 0.3796], ["Ga", 0.8529, 0.2927, 0.0759], ["O", 0.9772, 0.4966, 0.7181], ["O", 0.9515, 0.2393, 0.3446], ["Ga", 0.0002, 0.5096, 0.5526], ["Ga", 0.6111, 0.3981, 0.2227], ["O", 0.6113, 0.2391, 0.6373], ["Ga", 0.5028, 0.2268, 0.9922], ["O", 0.7053, 0.6243, 0.9219], ["Ga", 0.4917, 0.6947, 0.8415], ["O", 0.4974, 0.7276, 0.2554], ["O", 0.5699, 0.6352, 0.7037], ["O", 0.4441, 0.3933, 0.6831], ["O", 0.4563, 0.4388, 0.2914], ["O", 0.2544, 0.9396, 0.8768], ["O", 0.7753, 0.3345, 0.2017], ["Ga", 0.5167, 0.1516, 0.2512], ["O", 0.4063, 0.6233, 0.5003], ["Ga", 0.2484, 0.6169, 0.4785], ["O", 0.9056, 0.9768, 0.1274], ["O", 0.2793, 0.5872, 0.321], ["O", 0.3115, 0.4491, 0.0762], ["Ga", 0.3964, 0.8968, 0.6752], ["O", 0.3546, 0.207, 0.2239], ["O", 0.8197, 0.7872, 0.829], ["O", 0.5321, 0.9644, 0.7414], ["O", 0.5548, 0.2657, 0.1352], ["O", 0.8872, 0.5439, 0.1252], ["Ga", 0.197, 0.2026, 0.1823], ["Ga", 0.6669, 0.7042, 0.2556], ["O", 0.6404, 0.5466, 0.1694], ["O", 0.8114, 0.181, 0.974], ["Ga", 0.5671, 0.9711, 0.8971], ["Ga", 0.4485, 0.5942, 0.3422], ["Ga", 0.6338, 0.9145, 0.6133], ["La", 0.8815, 0.8159, 0.4465], ["Ga", 0.0728, 0.7448, 0.6344], ["Ga", 0.8771, 0.9108, 0.7601], ["Ga", 0.7834, 0.2577, 0.3426], ["O", 0.4662, 0.5464, 0.8853], ["O", 0.1966, 0.0972, 0.063], ["O", 0.0366, 0.5649, 0.9409], ["O", 0.0377, 0.8037, 0.0507], ["Ga", 0.8134, 0.0907, 0.5542], ["O", 0.7148, 0.9537, 0.9551], ["O", 0.7951, 0.4777, 0.5581], ["Ga", 0.7493, 0.2907, 0.8587], ["Ga", 0.7149, 0.7831, 0.9555], ["O", 0.9491, 0.0072, 0.8626], ["O", 0.9805, 0.1151, 0.5725], ["O", 0.2409, 0.3363, 0.4366], ["O", 0.6714, 0.3836, 0.3747], ["Ga", 0.4222, 0.8704, 0.2468], ["Ga", 0.0114, 0.465, 0.0571], ["O", 0.481, 0.2152, 0.4012], ["Ga", 0.6764, 0.9944, 0.3432], ["Ga", 0.7352, 0.3378, 0.6169], ["O", 0.1005, 0.5691, 0.1585], ["O", 0.128, 0.7074, 0.7758], ["O", 0.7862, 0.2346, 0.5034], ["O", 0.603, 0.6181, 0.4161], ["La", 0.1198, 0.0405, 0.7529], ["O", 0.4019, 0.3023, 0.8956], ["Ga", 0.7441, 0.5401, 0.047], ["O", 0.3714, 0.7669, 0.7635], ["Ga", 0.5206, 0.1549, 0.5383], ["Ga", 0.074, 0.3466, 0.3756], ["O", 0.1647, 0.5378, 0.5818], ["La", 0.1349, 0.9309, 0.2037], ["La", 0.2512, 0.3475, 0.6381], ["O", 0.8063, 0.6284, 0.3363], ["O", 0.7727, 0.9897, 0.6673], ["Ga", 0.212, 0.9005, 0.4722], ["O", 0.5241, 0.9917, 0.2618], ["Ga", 0.0023, 0.094, 0.4006], ["Ga", 0.5412, 0.4876, 0.7546], ["O", 0.9744, 0.7596, 0.2667], ["Ga", 0.3167, 0.0075, 0.0108], ["O", 0.0672, 0.9438, 0.4151], ["Ga", 0.4905, 0.2518, 0.7499], ["O", 0.9486, 0.6646, 0.5718], ["O", 0.328, 0.8982, 0.1197], ["O", 0.7782, 0.3987, 0.9753], ["O", 0.1167, 0.2304, 0.7344], ["Ga", 0.9, 0.8203, 0.1365], ["O", 0.6229, 0.0316, 0.5013], ["O", 0.4897, 0.844, 0.5572], ["Ga", 0.1036, 0.5478, 0.7974], ["O", 0.2335, 0.4632, 0.8118], ["O", 0.7144, 0.8432, 0.3271], ["O", 0.0081, 0.315, 0.0573], ["O", 0.7561, 0.7547, 0.1107], ["Ga", 0.2361, 0.4894, 0.2026], ["O", 0.6869, 0.4233, 0.758], ["O", 0.2941, 0.8841, 0.3416], ["Ga", 0.3401, 0.4521, 0.9277], ["O", 0.399, 0.1636, 0.648], ["O", 0.6052, 0.2157, 0.8664], ["Ga", 0.9534, 0.5977, 0.2646], ["O", 0.8447, 0.0182, 0.412], ["O", 0.2603, 0.6869, 0.9792], ["O", 0.4639, 0.0671, 0.9791], ["Ga", 0.9832, 0.2571, 0.6523], ["O", 0.9994, 0.8832, 0.658], ["La", 0.7994, 0.6109, 0.7309], ["Ga", 0.3672, 0.3147, 0.3451], ["O", 0.1713, 0.7531, 0.5103], ["O", 0.6829, 0.1402, 0.2881], ["O", 0.0339, 0.3517, 0.5396], ["O", 0.1584, 0.3517, 0.2332]]}, "run_times": ["r²SCAN and HSE06 on the channel's crystal in our DFT code (8 atoms): 8 s on 16 vCPUs (Intel Xeon).", "melt, quench and vibrations of the glass with PET-MAD, 6 runs (120 atoms): 1,755 to 3,401 s each on 4 vCPUs (AMD EPYC, Intel Xeon).", "r²SCAN relaxation of the glass in our DFT code, 6 runs (120 atoms): 153 to 1,069 s each on 16 vCPUs (AMD EPYC, Intel Xeon).", "levels of the glass in our DFT code, once with HSE06 and twice with dielectric-dependent PBE0, 6 runs (120 atoms): 466 to 1,657 s each on 16 vCPUs (AMD EPYC, Intel Xeon).", "melt and quench of the insulator on the channel with PET-MAD, 10 runs (290 atoms): 1,065 to 2,016 s each on 16 vCPUs (AMD EPYC).", "r²SCAN relaxation of the stack in our DFT code, 10 runs (386 atoms): 234 to 537 s each on 16 vCPUs (Intel Xeon)."]}